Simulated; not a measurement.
{"formula": "Au2(Se2O5)(SeO3)2", "space_group": "C2/c", "property": "effective masses", "method": {"name": "r²SCAN without spin–orbit coupling or phonons, as the bare bands' conductivity masses, averaged over each edge's carriers at 300 K", "program": "The DFT code and BoltzTraP2 26.3.1", "known_error": "We have no test on bands as narrow as its holes', whose masses depend strongly on the functional, and whose real carriers often hop as small polarons, while in our tests the electrons' masses of 12 semiconductors were 8% off HSE06's."}, "notes": ["A carrier's mass is the harmonic mean over directions.", "The distance to the next band is the least at one k-point, among the states within 0.1 eV of the edge.", "Spin–orbit coupling on its heavy atoms can change the masses markedly.", "Coordinates of k are in the reciprocal axes of the conventional cell.", "The remaining notes are on the crystal's structure and ground state.", "In our tests on compounds of Rh, Ir, Pd, Pt or Au with oxygen or a halogen, the gap in r²SCAN was typically 30 to 50% narrower than HSE06's, which may itself be too wide."], "caution": "Some of these results are doubtful; see the notes after them.", "structure": {"cell": {"a": 20.503, "b": 4.189, "c": 13.412, "beta": 115.25}, "sites": [["Au", "4a", 0, 0, 0], ["Au", "4c", 0.25, 0.25, 0], ["Se", "8f", 0.0757, 0.2509, 0.2486], ["Se", "8f", 0.1675, 0.2377, 0.5877], ["O", "4e", 0, 0.0173, 0.25], ["O", "8f", 0.0342, 0.3575, 0.1096], ["O", "8f", 0.0966, 0.0102, 0.499], ["O", "8f", 0.1285, 0.0451, 0.7537], ["O", "8f", 0.1772, 0.4122, 0.4777], ["O", "8f", 0.2337, 0.0501, 0.1243]], "relaxed_in": "r²SCAN", "starting_structure": "a measured one from the Crystallography Open Database"}, "values": {"electron_mass_mₑ": 2.3, "electron_masses_by_direction_mₑ": {"at 5° from a": 1.5, "along b": 2.3, "at 5° from the normal to the ab plane": 5.4}, "electron_density_of_states_mass_mₑ": 2.2, "effective_density_of_conduction_states_at_300_K_per_cm3": 8e+19, "conduction_bottom_at": "Γ", "distance_to_the_next_conduction_band_eV": 0.0, "hole_mass_mₑ": 6.1, "hole_masses_by_direction_mₑ": {"along b": 2.6, "at 14° from the normal to the bc plane": 12, "at 14° from c": 39}, "hole_density_of_states_mass_mₑ": 7.6, "effective_density_of_valence_states_at_300_K_per_cm3": 5.2e+20, "valence_top_at": "near k = (0.84, 0.46, 0.1)", "distance_to_the_next_valence_band_eV": 0.0}, "ground_state": {"method": "r²SCAN", "program": "dft", "energy_above_hull_meV_per_atom": 0, "magnetic_order": "none"}, "notes_on_the_results": {"notes": ["HSE06 puts the valence top at zone-boundary point k = (0.5, 0.5, 0), so the holes' masses may differ from these."]}, "run_times": {"this_property": ["r²SCAN single point with band energies, 6 runs (34 atoms, 24 k-points): from 10 s (bands at 14 k-points) to 67 s (bands at 320 k-points) on 16 vCPUs (AMD EPYC), summing to 4.7 min.", "r²SCAN single point with band energies (34 atoms, 24 k-points, bands at 1 k-point): 24 s on 4 vCPUs (AMD EPYC).", "BoltzTraP2, band interpolation and Boltzmann transport (34 atoms, 10 bands, 537 irreducible k-points): 22 s on 4 vCPUs (AMD EPYC).", "Together these used 79 vCPU-minutes."]}}